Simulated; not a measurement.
{"formula": "La3InO6", "space_group": "Cmc2_1", "property": "point defect", "of": {"defect": "Sn on In's site"}, "method": {"name": "HSE06 supercell at one k-point, with the atoms held where r²SCAN left them after a search in PBEsol, and corrected for its size", "program": "VASP 6.6.1, with our DFT code for the band gap and the permittivities, and pydefect 0.10.1 for the correction", "known_error": "Twenty donors' levels were 0.13 eV from measured ones on average, but the eight deeper than 0.1 eV were 0.3 off and the worst 1.2."}, "notes": ["Charges from +1 to −1 were calculated, in a supercell of 60 atoms whose images lie 9.6 Å apart. There, at one mean-value k-point, away from Γ, VASP relaxed eleven defect structures with PBEsol, and then, with r²SCAN, the best at each charge that the defect held. A relaxation stops, often at its first step in the second functional, once it is predicted to gain under 4 meV more in the first or 8 meV in the second, and that gain is counted. One that runs out of steps may have up to 50 meV left. The size correction (after Kumagai and Oba) uses a static permittivity of 17.3 to 18.4 by axis.", "Only the nearest neighbours are listed, so longer bonds may be left out.", "The remaining notes are on the crystal's structure and ground state.", "The gap in r²SCAN is typically 20 to 30% too narrow, by our tests."], "caution": "Some of these results are doubtful; see the notes after them.", "structure": {"cell": {"a": 9.466, "b": 11.902, "c": 5.842}, "sites": [["La", "4a", 0, 0.1034, 0], ["La", "8b", 0.1958, 0.3934, 0.0432], ["In", "4a", 0, 0.314, 0.5678], ["O", "4a", 0, 0.2823, 0.2256], ["O", "4a", 0, 0.4681, 0.734], ["O", "8b", 0.1594, 0.0135, 0.2732], ["O", "8b", 0.1595, 0.2365, 0.7569]], "relaxed_in": "r²SCAN", "starting_structure": "a calculated one from the Alexandria database"}, "values": {"host_band_gap_eV": 4.28, "stable_charges": [1, -1], "transition_levels": [{"charges": "+1/-1", "above_valence_band_eV": 3.38, "below_conduction_band_eV": 0.9}]}, "ground_state": {"method": "r²SCAN", "program": "our DFT code", "energy_above_hull_meV_per_atom": 29, "magnetic_order": "none"}, "notes_on_the_results": {"notes": ["VASP then ran HSE06 on four of the defect's structures and on the perfect cell, with the atoms held. Those are the states that were stable in r²SCAN or might become so, and the hybrid hasn't tested any other charge. The valence-band top is the perfect cell's highest level, moved by r²SCAN's step from its k-point to the true top, and the gap of 4.3 eV is HSE06's by our DFT code.", "As the Fermi level rises through the gap, the defect's charge goes from +1 to −1. (+1/−1) lies 3.38 eV above the valence-band top and 0.90 eV below the conduction-band bottom. It takes more than one electron at once (negative U), and there the charge 0 lies 0.28 eV higher.", "Counting from the valence-band top, the study from r²SCAN's energies, in the same gap, has (+1/0) at 3.22 eV; (0/−1) at 3.27 eV. That study's energy at a charge of 0 isn't plain r²SCAN's, whose self-interaction tends to spread a carrier. The trapped electron's energy is taken from its orbital, as calculated in the same structure without that carrier. Not all of that study's levels are settled.", "At a charge of +1, it has 4 O at 1.98 Å, where In had 4 O at 2.03 to 2.09 Å. At a charge of −1, it has 3 O at 2.09 to 2.14 Å, where In had 4 O at 2.03 to 2.09 Å (of which 1 O is now 2.73 Å away), and lies 0.4 Å off the site, and one O atom has moved 0.8 Å away from the defect's site.", "With self-interaction taken out, the study in r²SCAN traps an electron 1.05 eV from the conduction-band bottom, at a charge of 0. Methods can differ by half an eV or more on such a carrier, even on one structure.", "HSE06 often makes so wide a gap too narrow, by a few tenths of an eV or, in the widest, by over 2 eV, so levels may lie further from one edge or both than is given, and one just inside the true gap may be missed."]}, "run_times": {"this_property": ["Our DFT code, r²SCAN single point (20 atoms, 32 k-points): 20 s on 4 vCPUs (Intel Xeon Platinum 8488C).", "Our DFT code, HSE06 single point with band energies (20 atoms, 16 k-points, bands at 2 k-points): 47 s on 16 vCPUs (AMD EPYC 9R45).", "Our DFT code, r²SCAN single point with band energies (20 atoms, 54 k-points, bands at 4 k-points): 64 s on 4 vCPUs (AMD EPYC 7R43).", "Our DFT code, r²SCAN DFPT Γ-point phonons, permittivity and Born charges with their ground state (20 atoms, 32 k-points, further k-points of its own for the field's response): 1.7 min on 16 vCPUs (AMD EPYC).", "pydefect, finite-size charge corrections, 18 runs: 2 to 5 s each on 4 vCPUs, summing to 58 s.", "Its runs, timed or not, include those on the perfect crystal, and the semilocal search for the defect's structures."]}}